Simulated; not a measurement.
{"formula": "LiVRhGa", "space_group": "F-43m", "property": "spin–orbit splittings at the band edges", "method": {"name": "r²SCAN with spin–orbit coupling", "program": "dft", "known_error": "In our tests on 11 semiconductors with no atom heavier than tellurium, r²SCAN's split-off energies were typically 5% under the measured ones (in Carrier and Wei, arXiv:cond-mat/0403409), while its gaps are usually too narrow, and its spin splittings have had only one test against measurement (Sakano et al., arXiv:1205.3005)."}, "notes": ["The bands, and so the gap, were made self-consistent with spin–orbit coupling, with no atom moved.", "The remaining notes are on the crystal's structure and ground state.", "In an intermetallic compound, boride, carbide or silicide of a transition metal, the gap in r²SCAN can be too wide as well as too narrow."], "structure": {"cell": {"a": 5.923}, "sites": [["Li", "4a", 0, 0, 0], ["V", "4c", 0.25, 0.25, 0.25], ["Rh", "4b", 0.5, 0.5, 0.5], ["Ga", "4d", 0.75, 0.75, 0.75]], "relaxed_in": "r²SCAN", "starting_structure": "a calculated one from the Open Quantum Materials Database"}, "values": {"r²SCAN_gap_without_the_coupling_eV": 0.37, "r²SCAN_gap_with_the_coupling_eV": 0.35, "valence_top_at": "W", "conduction_bottom_at": "X", "valence_spin_splitting_meV": 43, "conduction_spin_splitting_meV": 0, "conduction_spin_splitting_coefficient_α_eV_Å": "under 0.05"}, "ground_state": {"method": "r²SCAN", "program": "dft", "energy_above_hull_meV_per_atom": 13, "magnetic_order": "none"}, "notes_on_the_results": {"notes": ["Without the coupling, neither edge is a threefold level that lies clear of the other bands, so no split-off energy is given.", "Spins at the valence edge: the band's two branches lie 43 meV apart. The edge is a valley away from the k-points at which time reversal makes them meet, so it has no linear coefficient.", "Spins at the conduction edge: the band's two branches lie within 1 meV of each other. Near X they have no splitting that is linear in k, or one with a coefficient under 0.05 eV Å. The fit gives about 0.025, which is too small to be resolved here."]}, "run_times": {"this_property": ["r²SCAN+SOC single point with band energies (4 atoms, 7×7×7 k-mesh, with a search for the band edges over many further k-points): 11 s on 4 vCPUs (Intel Xeon)."]}}